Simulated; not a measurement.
{"formula": "CoSe2", "space_group": "Pa-3", "property": "relaxed structure and formation energy", "method": {"name": "r²SCAN", "program": "dft", "known_error": "On magnetic metals in our tests, it missed measured formation enthalpies by 0.08 eV per atom and volumes by 2% on average. Its competing phases and elements may have used any of our builds. Put on one zero, their energies agreed within 0.13 meV per atom in nine of ten, but about one magnetic run in fifty ended in another state."}, "notes": ["A learned potential took the relaxation's first steps, and DFT finished it. No distortion of lower symmetry was looked for, except any that an order of spins or orbitals brings, so the crystal may be unstable against one.", "The hull is built from a list of measured and predicted phases of these elements, in the same method. Most of those were relaxed by a learned potential and then loosely by DFT, which in a few left the potential's cell as it was.", "In our tests the cohesive energies of 22 transition metals missed by 0.4 eV per atom on average, and a compound carries its elements' errors in proportion.", "The states at the Fermi level are averaged over about 0.1 eV.", "The formation energy is relative to ferromagnetic fcc Co (lower in r²SCAN than its usual form) and trigonal Se.", "A real form can lie above another if it is made at high pressure or temperature. DFT can also misrank two forms, as r²SCAN puts rutile above anatase, and hcp Co above bcc.", "Without a U, r²SCAN can turn an insulating sulfide or selenide with moments into a metal, as r²SCAN did GaV₄S₈ in our tests, though most such metals had no gap in HSE06 either.", "r²SCAN can give a metal moments that are too large, or that the real one lacks, and can choose the wrong order."], "caution": "Some of these results are doubtful; see the notes after them.", "values": {"formation_energy_eV_per_atom": -0.325, "energy_above_hull_meV_per_atom": 10, "cohesive_energy_eV_per_atom": 3.59, "band_gap_eV": 0.0, "states_at_fermi_level_per_eV_per_atom": 0.26, "unenhanced_sommerfeld_coefficient_mJ_per_K2_per_mol_of_atoms": 0.62, "density_g_per_cm3": 7.07, "volume_Å3_per_atom": 16.99, "magnetic_order": "ferromagnetic", "kind_of_order_is_decided_in_this_method": true, "net_moment_μB_per_formula_unit": 1.0, "dimensions_of_bonding": 3, "is_polar": false, "nearest_neighbours_Å": {"Se–Se": 2.43, "Co–Se": 2.45}, "neighbours": {"Co": "6 Se at 2.45 Å [CoSe₆ octahedron, angles 85 to 95°]", "Se": "1 Se at 2.43 Å and 3 Co at 2.45 Å"}, "lowest_mixture_of_other_formulas": [{"formula": "Co5Se8", "space_group": "F-43m", "share_of_atoms": 0.542, "formation_energy_eV_per_atom": -0.318, "structure_is_from": "Alexandria"}, {"formula": "Co3Se8", "space_group": "R-3", "share_of_atoms": 0.458, "formation_energy_eV_per_atom": -0.264, "structure_is_by_analogy": true}], "energy_above_that_mixture_meV_per_atom": -32}, "measured": ["Measured at an unlisted temperature: a = 5.859 Å (Acta Chemica Scandinavica, 1969; COD 9012536). The relaxed volume is 1.4% larger. In the measured cell, the relaxed fractional coordinates put every atom within 0.02 Å of its measured place.", "Measurements find no magnetic order, down to 4.2 K, by heat capacity and Mössbauer spectroscopy (Ogawa and Nishihara, Journal of the Physical Society of Japan, 1977).", "The measured Debye temperature is 345 K, from the heat capacity (Ogawa and Nishihara, Journal of the Physical Society of Japan, 1977).", "The measured Sommerfeld coefficient is 18 mJ/K² per mole of formula units, from the heat capacity, on a single crystal (Teruya et al., International Conference on Strongly Correlated Electron Systems, 2017).", "Measured: Sommerfeld coefficient 6 mJ/(K²·mol of atoms) (pyrite, single crystal).", "Measured: density 7.1618 g/cm³ (300 K).", "Measured: density 7.09 g/cm³ (trogtalite, pyrite type, cubic).", "Measured: formation enthalpy -105.5 kJ/mol (298.15 K, selected mean of calorimetric and electrochemical cell values).", "Measured: formation enthalpy -0.32 eV/atom (298.15 K, from cell measurements at 343 to 431 K, electrochemical cell).", "Measured: volume 16.76 Å³/atom (diffraction)."], "structure": {"cell": {"a": 5.886}, "sites": [["Co", "4a", 0, 0, 0], ["Se", "8c", 0.381, 0.381, 0.381]], "relaxed_in": "r²SCAN", "before_relaxation": {"source": "a measured one from the Crystallography Open Database", "space_group": "Pa-3", "cell": {"a": 5.859}, "sites": [["Co", "4a", 0, 0, 0], ["Se", "8c", 0.3795, 0.3795, 0.3795]]}}, "notes_on_the_results": {"notes": ["Through its 6 Se, Co shares corners with 12 Co (Co–Se–Co 116°).", "The crystal lies 10 meV per atom above another structure of this formula, one from the Materials Project in space group Pnnm. That structure has a formation energy of −0.335 eV per atom and 17.4 Å³ per atom, and is listed with 6 atoms in its primitive cell. On its own mesh of k-points, that structure's gap is zero in r²SCAN (a full calculation may find another magnetic order, and a gap that differs by about 1 eV). The Materials Project or the COD lists a sample in that space group.", "The relaxed crystal is itself among the listed phases, one from the Materials Project, and the Materials Project or the COD lists a sample in its space group.", "The Co ions lie on a symmetry axis and, by a rough count from the net moment, may have their d level partly filled, and no run started from a Jahn–Teller distortion that alternates from ion to ion. So r²SCAN could have missed a gap that needs such a distortion, or an order of the orbitals or charges.", "It has no gap, as the valence and conduction bands overlap, by at least 0.43 eV."]}, "run_times": {"relaxation_and_ground_state": ["r²SCAN single point, 7 runs (12 atoms): from 8 s (250 k-points, light settings) to 27 s (432 k-points, spin-polarised) on 4 vCPUs (AMD EPYC), summing to 1.9 min.", "r²SCAN single point, 14 runs (spin-polarised): from 14 s (12 atoms, 250 k-points, light settings) to 62 s (24 atoms, 216 k-points) on 16 vCPUs (AMD EPYC), summing to 7.3 min.", "r²SCAN relaxation, 6 runs (spin-polarised): from 14 s (12 atoms, 250 k-points, 6 steps) to 1.9 min (24 atoms, 216 k-points, 6 steps) on 16 vCPUs (AMD EPYC), summing to 5.8 min.", "r²SCAN single point with band energies, 5 runs (12 atoms, 432 k-points, spin-polarised): from 10 s (bands at 38 k-points) to 29 s (bands at 228 k-points) on 16 vCPUs (AMD EPYC), summing to 78 s.", "Together these used 4.0 vCPU-hours."]}}